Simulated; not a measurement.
{"formula": "Ba2Nd2Fe4O11", "space_group": "Cmmm", "property": "relaxed structure and formation energy", "method": {"name": "r²SCAN+U (U = 2.5 eV on Fe)", "program": "our DFT code", "known_error": "On oxides and halides with a U in our tests, it missed measured formation enthalpies by 0.03 eV per atom and volumes by 1% on average. Its competing phases and elements may have used any of our builds. Put on one zero, their energies agreed within 0.13 meV per atom in nine of ten, but about one magnetic run in fifty ended in another state."}, "notes": ["A learned potential took the relaxation's first steps, and DFT finished it. No distortion of lower symmetry was looked for, except any that an order of spins or orbitals brings, so the crystal may be unstable against one.", "The hull is built from a list of measured and predicted phases of these elements, in the same method. Most of those were relaxed by a learned potential and then loosely by DFT, which in a few left the potential's cell as it was.", "The energies of the metals with a U, and of O₂, F₂ and Cl₂, each have a shift that is fitted to measured formation enthalpies.", "A label such as Fe1 counts that element's sites, in the structure's order.", "The formation energy is relative to bcc Ba, double hcp Nd, Fe's fitted energy and O₂'s fitted energy.", "Nd is calculated as trivalent, with its 4f electrons held in the core, so their moment and levels are left out. Its PAW file is pslibrary's, regenerated with an added f projector that was set by agreement with VASP.", "Holding 4f in the core leaves false steps in formation energy from one lanthanide to the next. In our tests against measurement, and relative to La₂O₃, the sesquioxides in plain r²SCAN are bound too weakly by 0.4 eV for each Pr, 0.25 for Nd and 0.1 for Sm, and too strongly by up to 0.1 for Tb to Er and 0.2 for Tm. Gd's and Lu's, with 4f in the valence, are 0.15 and 0.2 too weak on that scale. The steps are smaller in alloys. The energy above the hull mostly cancels these steps. A frozen 4f shell overstates the lanthanides' contraction. In our r²SCAN tests against measured cells, insulators' volumes were typically 2% too large with Pr or Nd and 1 to 2% too small with Dy to Tm, against 0.5% too large with Y, La or Lu.", "Its gap is called direct or indirect in the zone of the magnetic cell, which is twice as large as the crystal's primitive cell and folds its bands.", "In our tests on oxides, the gap in r²SCAN with a U missed measured ones by 0.5 eV on average, and was about as often too wide as too narrow.", "r²SCAN+U can choose the wrong magnetic order, or give one to a crystal that really has none."], "values": {"formation_energy_eV_per_atom": -2.605, "energy_above_hull_meV_per_atom": 2, "band_gap_eV": 2.33, "gap_is_direct": false, "least_direct_gap_eV": 2.61, "density_g_per_cm3": 6.57, "volume_Å3_per_atom": 12.8, "magnetic_order_without_4f_moments": "antiferromagnetic", "kind_of_order_is_decided_in_this_method": true, "net_moment_without_4f_moments_μB_per_formula_unit": 0.0, "dimensions_of_bonding": 3, "is_polar": false, "nearest_neighbours_Å": {"Fe–O": 1.91, "Nd–O": 2.56, "Ba–O": 2.79}, "neighbours": {"Ba": "12 O at 2.79 to 3.17 Å [BaO₁₂ cuboctahedron]", "Nd": "10 O at 2.56 to 2.68 Å", "Fe1": "5 O (1 at 1.91, 2 at 1.95 and 2 at 2.02 Å) [FeO₅ square pyramid]", "Fe2": "6 O at 1.93 to 2.09 Å [FeO₆ octahedron, angles 82 to 98°]", "O1": "2 Fe at 1.93 Å (180° apart) and 4 Nd at 2.68 Å", "O2, O3 and O5": "2 Fe at 1.95 to 2.09 Å (151 to 175° apart), 2 Nd at 2.56 to 2.60 Å and 2 Ba at 2.86 to 3.17 Å", "O4": "2 Fe at 1.91 and 2.01 Å (180° apart) and 4 Ba at 2.79 Å"}, "shortest_distances_of_other_pairs_Å": {"Nd–Fe": 3.31, "Ba–Fe": 3.41, "Nd–Nd": 3.68, "Fe–Fe": 3.86, "Ba–Nd": 3.9, "Ba–Ba": 3.91}, "lowest_mixture_of_other_formulas": [{"formula": "Ba2NdFe3O8", "space_group": "P4/mmm", "share_of_atoms": 0.737, "formation_energy_eV_per_atom": -2.536, "structure_is_by_analogy": true}, {"formula": "NdFeO3", "space_group": "Pnma", "share_of_atoms": 0.263, "formation_energy_eV_per_atom": -2.806, "structure_is_from": "the Materials Project"}], "energy_above_that_mixture_meV_per_atom": 2}, "measured": ["Measured at an unlisted temperature, in space group Pmna: a = 15.542 Å, b = 3.906 Å and c = 7.977 Å (Journal of Materials Chemistry 9, 789, 1998; COD 7221096). The relaxed volume is 0.4% larger. The relaxed crystal is more symmetric than the measured one: its cell's shape differs by strains of up to 0.2%, and its atoms are displaced by up to 0.09 Å. The measured crystal has twice as many atoms in its primitive cell.", "Measured on Ba2Nd2Fe4O11 (Pmna): volume 12.74 Å³/atom (diffraction)."], "structure": {"cell": {"a": 7.988, "b": 15.589, "c": 3.906}, "sites": [["Ba", "4e", 0.25, 0.25, 0], ["Nd", "4g", 0.27, 0, 0], ["Fe", "4j", 0, 0.125, 0.5], ["Fe", "4j", 0, 0.3761, 0.5], ["O", "2c", 0.5, 0, 0.5], ["O", "4i", 0, 0.0922, 0], ["O", "4i", 0, 0.3817, 0], ["O", "4j", 0, 0.2473, 0.5], ["O", "8q", 0.2411, 0.1055, 0.5]], "relaxed_in": "r²SCAN+U (U = 2.5 eV on Fe)", "before_relaxation": {"source": "a calculated one from the Materials Project", "space_group": "Cmmm", "cell": {"a": 8.086, "b": 15.833, "c": 3.962}, "sites": [["Ba", "4e", 0.25, 0.25, 0], ["Nd", "4g", 0.2681, 0, 0], ["Fe", "4j", 0, 0.1255, 0.5], ["Fe", "4j", 0, 0.3772, 0.5], ["O", "2c", 0.5, 0, 0.5], ["O", "4i", 0, 0.0913, 0], ["O", "4i", 0, 0.3815, 0], ["O", "4j", 0, 0.2476, 0.5], ["O", "8q", 0.2401, 0.1042, 0.5]]}}, "notes_on_the_results": {"notes": ["Through its 12 O, Ba shares faces with 4 Ba, 2 Nd and 8 Fe, and corners with 4 Ba and 8 Nd. Through its 10 O, Nd shares faces with 2 Ba, 3 Nd and 4 Fe, edges with 1 Nd and 4 Fe, and corners with 8 Ba and 2 Nd. Through its 5 O, Fe1 shares faces with 4 Ba, edges with 4 Nd, and corners with 5 Fe (Fe–O–Fe 151 to 180°). Through its 6 O, Fe2 shares faces with 4 Ba and 4 Nd, and corners with 6 Fe (Fe–O–Fe 163 to 180°).", "No other structure of this formula was found to lie lower.", "The relaxed crystal is itself among the listed phases, one from the Materials Project, and the Materials Project or the COD lists a sample in its space group.", "Occupations of the d shells' natural orbitals, out of 1 for each spin, with U = 2.5 eV on Fe: Fe1, majority 1.00 × 3, 0.98 × 2 and minority 0.30, 0.24, 0.15, 0.14, 0.10; Fe2, majority 1.00 × 3, 0.99, 0.98 and minority 0.30, 0.27, 0.11, 0.10 × 2."]}, "run_times": {"relaxation_and_ground_state": ["The learned potential PET-OMat, first guess at the structure, which DFT may not use (19 atoms): 8 s on 4 vCPUs (AMD EPYC).", "Our DFT code, r²SCAN+U single point (19 atoms, 32 k-points, spin-polarised): 17 s on 4 vCPUs (AMD EPYC).", "Our DFT code, r²SCAN+U relaxation (19 atoms, 72 k-points, spin-polarised, 6 steps): 20 s on 16 vCPUs (AMD EPYC).", "Our DFT code, r²SCAN+U single point, 23 runs (spin-polarised): from 14 s (19 atoms, 168 k-points) to 32 s (38 atoms, 48 k-points, light settings) on 16 vCPUs (AMD EPYC), summing to 8.6 min.", "Our DFT code, r²SCAN+U single point, 8 runs (19 atoms, spin-polarised): from 20 s (40 k-points) to 34 s (72 k-points, light settings) on 4 vCPUs (AMD EPYC), summing to 3.7 min.", "Our DFT code, r²SCAN+U single point (19 atoms, 72 k-points, light settings): 25 s on 4 vCPUs (AMD EPYC).", "Our DFT code, r²SCAN+U relaxation (38 atoms, 16 k-points, spin-polarised, 5 steps): 21 s on 16 vCPUs (AMD EPYC).", "Our DFT code, r²SCAN+U single point with band energies, 3 runs (38 atoms, 75 k-points, spin-polarised): from 49 s (bands at 24 k-points) to 59 s (bands at 30 k-points) on 16 vCPUs (AMD EPYC), summing to 2.6 min.", "Together these used 3.5 vCPU-hours."]}}